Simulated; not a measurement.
{"formula": "Ca2RhAgC", "space_group": "P4/mmm", "property": "optical response and colour of a metal", "method": {"name": "r²SCAN", "program": "dft", "known_error": "In our tests on 21 metals, its reflectance near 633 nm missed the measured one by 4 percentage points in the median, but by 19 to 28 in copper, TiN and AuAl₂, and in an earlier test by 38 in VN."}, "notes": ["The spectrum is that of independent particles, without local fields or spin–orbit coupling. The free electrons' damping isn't calculated, but taken as 0.1 eV. The transitions between bands are smeared by 0.1 eV, and their lifetimes, which would smooth peaks and dips, are left out.", "A reflectance is a flat surface's at normal incidence, and the colour is that of its mirror reflection in daylight. They and ε are means over polarisations. The film is free-standing and has that mean ε, and the sunlight is AM1.5G. The sphere is far smaller than the wavelength, and a value for a range is a mean over photon energy. The dip is the lowest clear local minimum from 390 to 750 nm, and its place is only rough.", "r²SCAN puts the filled d bands of Ag too high, so any transitions from them begin too low, in a true metal by some tenths of an eV.", "The lowest plasmon is taken as the first energy at which ε₁ rises through zero with an ε₂ under 2, or under 5 if that zero is sharp. The strongest peak of energy loss can lie far higher."], "structure": {"cell": {"a": 5.133, "c": 3.825}, "sites": [["Ca", "2e", 0, 0.5, 0.5], ["Rh", "1a", 0, 0, 0], ["Ag", "1c", 0.5, 0.5, 0], ["C", "1b", 0, 0, 0.5]], "relaxed_in": "r²SCAN", "starting_structure": "a calculated one from the Alexandria database"}, "values": {"unscreened_plasma_energy_of_free_electrons_eV": 4.55, "least_unscreened_plasma_energy_over_polarisations_eV": 2.39, "polarisation_of_plasmon_and_onset": "along c", "lowest_plasmon_eV": 5.74, "interband_onset_eV": null, "reflectance_percent": {"450 nm": 48, "550 nm": 44, "633 nm": 47, "650 nm": 48}, "permittivity_at_633_nm": {"ε1": -0.25, "ε2": 11}, "dip_in_reflectance": {"wavelength_nm": 550, "reflectance_percent": 44}, "interband_ε2": {"0.5 eV": 13, "0.75 eV": 19, "1 eV": 23, "1.25 eV": 19, "1.5 eV": 12, "2 eV": 11, "3 eV": 9.0, "5 eV": 3.1}, "plasmonic_quality_−ε1/ε2_at_633_nm": 0.02, "colour_CIELAB": {"L*": 73, "a*": 2, "b*": -2, "C*": 3}, "sunlight_absorbed_by_an_opaque_piece_percent": 45, "daylight_through_a_10_nm_film_percent": 37, "width_of_hyperbolic_range_eV": 0.0, "absorption_of_a_small_sphere_in_water_um2_per_um3": {"400 to 700 nm": 24, "700 to 1350 nm": 6.7}, "mean_interband_ε2_from_800_to_2500_nm": 18}, "ground_state": {"method": "r²SCAN", "program": "dft", "energy_above_hull_meV_per_atom": 87, "magnetic_order": "none"}, "notes_on_the_results": {"notes": ["The free electrons' plasma energy is 4.55 eV (2.4 across c and 7.1 along c). The plasmon is given for light polarised along c, where the crystal conducts best. That polarisation's ε₁ first rises through zero at 5.18 eV, but with an ε₂ of 3.1 that is too damped to count as a plasmon. With such a loss a zero counts only if its width is under a fifth of its energy, and this one's width is 3.88 eV. The lowest zero that is sharp, or has little loss, is the plasmon at 5.74 eV. By axis, the lowest plasmons are: none under 8 eV (a zero at 0.49 eV is too damped) across c and 5.74 eV (a zero at 5.18 eV is too damped) along c.", "Up to 8 eV, the mean ε₂ of the transitions between bands has local peaks of 25 at 0.9 eV, 3.7 at 5.5 eV and 3.7 at 7.2 eV. For light polarised along c, the ε₂ of the transitions between bands is already over 1 at 0.3 eV, the lowest energy that is looked at, so no onset is given. A clear window, in which it stays under 1 just above the plasmon, is looked for only where the plasmon lies under 5 eV.", "At 633 nm, by axis, ε is 1.7 + 13i across c and −4.2 + 7.9i along c. Depending on the polarisation, it reflects 44% across c and 53% along c, a contrast of 8 points by the unrounded values.", "Between 0.5 and 5 eV, a small sphere of it in water absorbs with its most prominent peak at 3.88 eV, where its cross-section for each volume is 95 μm² per μm³ and ε is −3.3 + 2.8i for the polarisation that absorbs most. The sphere's plasmon needs ε₁ near −3.5 and a small ε₂.", "From 4.15 eV to 5.18 eV, ε₁ is negative for one polarisation and positive for another, and that is the widest of several such stretches. But to count as hyperbolic it has to be larger in size than ε₂ in both, and no such range is 0.05 eV wide. Within that stretch it comes nearest at 4.61 eV, where ε is 0.49 + 3.1i across c and −0.43 + 2.7i along c."]}, "run_times": {"this_property": ["r²SCAN single point with independent-particle optics (5 atoms, 588 k-points, 294-point k-mesh for the optics, 76 bands, k·p interpolation between the k-points): 22 s on 4 vCPUs (AMD EPYC)."]}}